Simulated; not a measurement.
{"formula": "BaMgCr2O8", "space_group": "P-3m1", "property": "Bader charges", "method": {"name": "r²SCAN, with Bader's analysis of the density", "program": "our DFT code", "known_error": "In our tests on over 100 crystals, our DFT code's and VASP's mean charges of an element differed by 0.01 e in the median, and by about 0.3 e at most, in perchlorates, where our DFT code's match a calculation with all the electrons."}, "notes": ["Sites are numbered by element in the order of the structure's list, and are given only where an element's atoms differ by 0.05 e or more.", "A Bader charge is not an oxidation state: in a salt it's usually smaller, and in an alloy it also counts how the atoms share the space.", "Our own script averages the atoms' charges, and gives any maximum of the density on a bond between two like atoms of a non-metal or metalloid to those atoms.", "The remaining notes are on the crystal's structure and ground state.", "In a chromate or an alkali metal's vanadate, the gap in r²SCAN can be too wide, as four were by 15 to 23% in our tests."], "values": {"mean_charges_e": {"Ba": 1.7, "Mg": 1.78, "Cr": 2.21, "O": -0.99}, "charges_of_unlike_sites_e": {"O1": -0.91, "O2": -1.01}, "mean_basin_volumes_Å3": {"Ba": 23.9, "Mg": 4.6, "Cr": 7.2, "O": 17.0}}, "structure": {"cell": {"a": 5.441, "c": 7.231}, "sites": [["Ba", "1a", 0, 0, 0], ["Mg", "1b", 0, 0, 0.5], ["Cr", "2d", "1/3", "2/3", 0.2488], ["O", "2d", "1/3", "2/3", 0.0237], ["O", "6i", 0.1681, 0.8319, 0.3195]], "relaxed_in": "r²SCAN", "starting_structure": "a calculated one from the Alexandria database"}, "ground_state": {"method": "r²SCAN", "program": "our DFT code", "energy_above_hull_meV_per_atom": 5, "magnetic_order": "none"}, "notes_on_the_results": {"notes": ["The basins leave out 3% of the cell, where the density is under 0.001 electrons per bohr³."]}, "run_times": {"this_property": ["Our DFT code, r²SCAN single point with Bader charges (12 atoms, 240 k-points): 12 s on 4 vCPUs (AMD EPYC)."]}}